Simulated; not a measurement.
{"formula": "C10H11BrN3O3Re", "space_group": "P-1", "property": "Bader charges", "method": {"name": "r²SCAN+rVV10, with Bader's analysis of the density", "program": "our DFT code", "known_error": "In our tests on over 100 crystals, our DFT code's and VASP's mean charges of an element differed by 0.01 e in the median, and by about 0.3 e at most, in perchlorates, where our DFT code's match a calculation with all the electrons."}, "notes": ["Sites are numbered by element in the order of the structure's list, and are given only where an element's atoms differ by 0.05 e or more.", "A Bader charge is not an oxidation state: in a salt it's usually smaller, and in an alloy it also counts how the atoms share the space.", "Our own script averages the atoms' charges, and gives any maximum of the density on a bond between two like atoms of a non-metal or metalloid to those atoms.", "The values leave out spin–orbit coupling.", "The remaining notes are on the crystal's structure and ground state.", "In a crystal of molecules, the gap in r²SCAN+rVV10 was typically 35 to 45% narrower than by G₀W₀ in our tests."], "values": {"mean_charges_e": {"Re": 1.52, "C": 0.47, "O": -1.21, "N": -1.04, "H": 0.11, "Br": -0.62}, "charges_of_unlike_sites_e": {"C1": -0.01, "C2": 0.87, "C3": 0.53, "C4": 0.37, "C5": 0.85, "C6": 1.19, "C7": 0.86, "C8": 0.0, "C9": 0.0, "C10": -0.01, "N1": -0.85, "N2": -0.94, "N3": -1.32, "H1": 0.12, "H2": 0.45, "H3": 0.05, "H4": 0.08, "H5": 0.06, "H6": 0.06, "H7": 0.08, "H8": 0.07, "H9": 0.07, "H10": 0.08, "H11": 0.08}, "mean_basin_volumes_Å3": {"Re": 14.2, "C": 9.7, "O": 19.6, "N": 12.2, "H": 5.9, "Br": 38.7}}, "structure": {"cell": {"a": 7.532, "b": 8.985, "c": 10.652, "alpha": 103.7, "beta": 110.49, "gamma": 100.04}, "sites": [["Re", "2i", 0.0291, 0.298, 0.1566], ["C", "2i", 0.0191, 0.2749, 0.5632], ["C", "2i", 0.0195, 0.2651, 0.9709], ["C", "2i", 0.1065, 0.3527, 0.4901], ["C", "2i", 0.1301, 0.8564, 0.5359], ["C", "2i", 0.1767, 0.6031, 0.8862], ["C", "2i", 0.2262, 0.9666, 0.8005], ["C", "2i", 0.2219, 0.501, 0.2206], ["C", "2i", 0.2802, 0.4941, 0.5509], ["C", "2i", 0.2746, 0.9697, 0.5136], ["C", "2i", 0.3723, 0.118, 0.8294], ["O", "2i", 0.0103, 0.2374, 0.8566], ["O", "2i", 0.3032, 0.5427, 0.912], ["O", "2i", 0.3363, 0.624, 0.2584], ["N", "2i", 0.0147, 0.2751, 0.3519], ["N", "2i", 0.1291, 0.856, 0.665], ["N", "2i", 0.176, 0.9266, 0.8939], ["H", "2i", 0.0574, 0.3125, 0.6754], ["H", "2i", 0.2431, 1.0094, 0.9932], ["H", "2i", 0.2655, 0.572, 0.4858], ["H", "2i", 0.2433, 0.9331, 0.4012], ["H", "2i", 0.2685, 0.0927, 0.5453], ["H", "2i", 0.3045, 0.5622, 0.6575], ["H", "2i", 0.3071, 0.1873, 0.7639], ["H", "2i", 0.4119, 0.4553, 0.5583], ["H", "2i", 0.4246, 0.9673, 0.5731], ["H", "2i", 0.4226, 0.1891, 0.9399], ["H", "2i", 0.4989, 0.0953, 0.8088], ["Br", "2i", 0.3189, 0.1586, 0.2277]], "relaxed_in": "r²SCAN+rVV10", "starting_structure": "a measured one from the Crystallography Open Database"}, "ground_state": {"method": "r²SCAN+rVV10", "program": "our DFT code", "energy_above_hull_meV_per_atom": 192, "magnetic_order": "none"}, "notes_on_the_results": {"notes": ["The remaining notes are on the crystal's structure and ground state.", "Its volume ends 6% smaller than in the measured structure from which it began. The calculation leaves out thermal and zero-point expansion."]}, "run_times": {"this_property": ["Our DFT code, r²SCAN+rVV10 single point with Bader charges (58 atoms, 72 k-points): 64 s on 16 vCPUs (Intel Xeon)."]}}